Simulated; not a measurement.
{"material": "amorphous Ti₂Y₂O₇ on GaN", "family": "amorphous insulators on GaN and silicon carbide", "design": {"channel": "GaN", "host": "Y", "guest": "Ti", "share": 0.5, "nitrogen": 0}, "what": "one periodic stack of amorphous Ti₂Y₂O₇ and GaN(0001), with two interfaces", "formula": "Ga120Ti20Y20H18N120O79", "method": "Quenched from the melt with the learned potential PET-MAD, and partly relaxed in r²SCAN with the channel's inner planes held. The barriers use this stack's line-up, HSE06 edges for the channel, and dielectric-dependent PBE0 edges for the vibrating glass. The channel is two mirrored halves, whose backs are capped with hydrogen and face each other across a gap.", "check_against_measurements": {"summary": "Barriers for holes were compared with 18 photoemission values from three groups, mostly of simple oxides on GaN. A change of insulator within one group's values was 0.63 eV off, against 1.03 eV for predicting no change, but among the metal oxides alone it was hardly better than predicting no change. Barriers for electrons failed the same check (1.6 eV off, no better than no change), and oxynitrides, the interface's own dipole and the other properties are unchecked.", "properties": {"barrier for holes": {"bar": "missed, with an error in a change of 0.63 eV, where 0.5 was allowed and predicting no change gives 1.03", "least_change_taken_as_resolved": "0.65 eV"}}, "failed": {"barrier for electrons": "an error in a change of 1.63 eV, against a bar of 0.50 and 1.60 for predicting no change"}}, "known_limit": "Against 12 measured cases on GaN and SiC, ten of this method's conduction edges were within about 0.8 eV, as often high as low. MgO's was about 3 eV too low, and that of an oxide of Al and Ti 1.5 eV too high. So a change in the barrier for electrons between insulators was no better than predicting none.", "caveats": ["By our own rule, a cell is partly crystallised if its cations' strongest Bragg peak is over half a perfect crystal's. Glassy ones have 0.15 to 0.4 of it, and some lie between.", "The hybrid's gaps of these glasses can miss those of real films by about 2 eV either way. Silica's is 9.9 eV against a measured 8.9 (Afanas'ev and Stesmans, 2000), and MgO's barriers on GaN are 2.3 eV for holes and 0.1 for electrons, against a measured 1.2 and 2.8 (Supardan and colleagues, 2019)."], "against_photoemission": "This very pair wasn't compared. In the check's TiO₂ on GaN, the insulator's conduction edge over the channel's valence edge is 0.53 eV above one group's measured value, and the barrier for holes is 0.34 eV above one group's measured value. This design may miss by another amount.", "quench_ps": 13.8, "partly_crystallised": false, "strongest_bragg_peak_of_the_cations": 0.265, "barriers_ev": {"electrons": 0.974, "holes": 1.095}, "r2scan_gap_at_one_k_point_ev": 2.355, "largest_force_left_ev_angstrom": 0.06, "structure_from_learned_potential": {"lattice_angstrom": [[9.567, 5.524, 0.0], [-9.567, 5.524, 0.0], [0.0, 0.0, 46.271]], "sites_fractional": [["Ga", 0.0047, 0.5013, 0.6074], ["Ga", 0.1641, 0.8336, 0.6067], ["Ga", 0.0021, 0.0024, 0.6062], ["Ga", 0.1741, 0.3382, 0.6072], ["Ga", 0.3363, 0.6722, 0.6056], ["Ga", 0.3373, 0.1681, 0.6066], ["Ga", 0.5007, 0.5003, 0.604], ["Ga", 0.6655, 0.8328, 0.6055], ["Ga", 0.5004, 0.0014, 0.6051], ["Ga", 0.6684, 0.3315, 0.6062], ["Ga", 0.8345, 0.6657, 0.6065], ["Ga", 0.8365, 0.1684, 0.6053], ["N", 0.1672, 0.6696, 0.5924], ["N", 0.3326, 0.0003, 0.5929], ["N", 0.1702, 0.169, 0.5931], ["N", 0.3348, 0.504, 0.592], ["N", 0.502, 0.8371, 0.5913], ["N", 0.5027, 0.3326, 0.592], ["N", 0.6694, 0.667, 0.5922], ["N", 0.8345, 0.0002, 0.5928], ["N", 0.669, 0.166, 0.5917], ["N", 0.8358, 0.5, 0.593], ["N", 0.9979, 0.8338, 0.5924], ["N", 0.0053, 0.3342, 0.5931], ["Ga", 0.1665, 0.6671, 0.5505], ["Ga", 0.3329, 0.9998, 0.5504], ["Ga", 0.1673, 0.1672, 0.5506], ["Ga", 0.333, 0.5005, 0.55], ["Ga", 0.5001, 0.8338, 0.5498], ["Ga", 0.5005, 0.3327, 0.55], ["Ga", 0.6676, 0.6669, 0.5501], ["Ga", 0.8335, 0.9999, 0.5503], ["Ga", 0.6669, 0.1666, 0.5499], ["Ga", 0.8339, 0.5001, 0.5507], ["Ga", 0.9996, 0.8332, 0.5503], ["Ga", 0.0011, 0.3339, 0.5506], ["N", 0.0, 0.5, 0.5364], ["N", 0.1667, 0.8333, 0.5364], ["N", 0.0, 0.0, 0.5364], ["N", 0.1667, 0.3333, 0.5364], ["N", 0.3333, 0.6667, 0.5364], ["N", 0.3333, 0.1667, 0.5364], ["N", 0.5, 0.5, 0.5364], ["N", 0.6667, 0.8333, 0.5364], ["N", 0.5, 0.0, 0.5364], ["N", 0.6667, 0.3333, 0.5364], ["N", 0.8333, 0.6667, 0.5364], ["N", 0.8333, 0.1667, 0.5364], ["Ga", 0.0, 0.5, 0.4941], ["Ga", 0.1667, 0.8333, 0.4941], ["Ga", 0.0, 0.0, 0.4941], ["Ga", 0.1667, 0.3333, 0.4941], ["Ga", 0.3333, 0.6667, 0.4941], ["Ga", 0.3333, 0.1667, 0.4941], ["Ga", 0.5, 0.5, 0.4941], ["Ga", 0.6667, 0.8333, 0.4941], ["Ga", 0.5, 0.0, 0.4941], ["Ga", 0.6667, 0.3333, 0.4941], ["Ga", 0.8333, 0.6667, 0.4941], ["Ga", 0.8333, 0.1667, 0.4941], ["N", 0.1667, 0.6667, 0.4803], ["N", 0.3333, 1.0, 0.4803], ["N", 0.1667, 0.1667, 0.4803], ["N", 0.3333, 0.5, 0.4803], ["N", 0.5, 0.8333, 0.4803], ["N", 0.5, 0.3333, 0.4803], ["N", 0.6667, 0.6667, 0.4803], ["N", 0.8333, 1.0, 0.4803], ["N", 0.6667, 0.1667, 0.4803], ["N", 0.8333, 0.5, 0.4803], ["N", 0.0, 0.8333, 0.4803], ["N", 1.0, 0.3333, 0.4803], ["Ga", 0.1667, 0.6667, 0.438], ["Ga", 0.3333, 1.0, 0.438], ["Ga", 0.1667, 0.1667, 0.438], ["Ga", 0.3333, 0.5, 0.438], ["Ga", 0.5, 0.8333, 0.438], ["Ga", 0.5, 0.3333, 0.438], ["Ga", 0.6667, 0.6667, 0.438], ["Ga", 0.8333, 1.0, 0.438], ["Ga", 0.6667, 0.1667, 0.438], ["Ga", 0.8333, 0.5, 0.438], ["Ga", 0.0, 0.8333, 0.438], ["Ga", 1.0, 0.3333, 0.438], ["N", 0.0, 0.5, 0.4242], ["N", 0.1667, 0.8333, 0.4242], ["N", 0.0, 0.0, 0.4242], ["N", 0.1667, 0.3333, 0.4242], ["N", 0.3333, 0.6667, 0.4242], ["N", 0.3333, 0.1667, 0.4242], ["N", 0.5, 0.5, 0.4242], ["N", 0.6667, 0.8333, 0.4242], ["N", 0.5, 0.0, 0.4242], ["N", 0.6667, 0.3333, 0.4242], ["N", 0.8333, 0.6667, 0.4242], ["N", 0.8333, 0.1667, 0.4242], ["Ga", 0.0, 0.5, 0.3819], ["Ga", 0.1667, 0.8333, 0.3819], ["Ga", 0.0, 0.0, 0.3819], ["Ga", 0.1667, 0.3333, 0.3819], ["Ga", 0.3333, 0.6667, 0.3819], ["Ga", 0.3333, 0.1667, 0.3819], ["Ga", 0.5, 0.5, 0.3819], ["Ga", 0.6667, 0.8333, 0.3819], ["Ga", 0.5, 0.0, 0.3819], ["Ga", 0.6667, 0.3333, 0.3819], ["Ga", 0.8333, 0.6667, 0.3819], ["Ga", 0.8333, 0.1667, 0.3819], ["N", 0.1667, 0.6667, 0.368], ["N", 0.3333, 1.0, 0.368], ["N", 0.1667, 0.1667, 0.368], ["N", 0.3333, 0.5, 0.368], ["N", 0.5, 0.8333, 0.368], ["N", 0.5, 0.3333, 0.368], ["N", 0.6667, 0.6667, 0.368], ["N", 0.8333, 1.0, 0.368], ["N", 0.6667, 0.1667, 0.368], ["N", 0.8333, 0.5, 0.368], ["N", 0.0, 0.8333, 0.368], ["N", 1.0, 0.3333, 0.368], ["H", 0.3333, 1.0, 0.346], ["H", 0.1667, 0.1667, 0.346], ["H", 0.3333, 0.5, 0.346], ["H", 0.5, 0.8333, 0.346], ["H", 0.6667, 0.6667, 0.346], ["H", 0.6667, 0.1667, 0.346], ["H", 0.8333, 0.5, 0.346], ["H", 0.0, 0.8333, 0.346], ["H", 1.0, 0.3333, 0.346], ["Ga", 0.9957, 0.4975, 0.9973], ["Ga", 0.1642, 0.8325, 0.0], ["Ga", 0.9923, 0.9991, 0.0018], ["Ga", 0.1701, 0.3338, 0.9994], ["Ga", 0.332, 0.6666, 0.9999], ["Ga", 0.3282, 0.1646, 0.9974], ["Ga", 0.5016, 0.5098, 0.002], ["Ga", 0.6665, 0.8365, 0.9995], ["Ga", 0.4951, 0.996, 0.0029], ["Ga", 0.663, 0.3316, 0.9993], ["Ga", 0.8324, 0.6663, 0.0006], ["Ga", 0.8297, 0.1631, 0.9987], ["N", 0.1626, 0.6648, 0.0128], ["N", 0.3288, 0.0007, 0.0138], ["N", 0.1645, 0.1651, 0.0135], ["N", 0.3317, 0.503, 0.0148], ["N", 0.4979, 0.8299, 0.0143], ["N", 0.4952, 0.3339, 0.0123], ["N", 0.6708, 0.6726, 0.0148], ["N", 0.8284, 0.0005, 0.0152], ["N", 0.6635, 0.1652, 0.0137], ["N", 0.8315, 0.4983, 0.0132], ["N", 0.9993, 0.8326, 0.0136], ["N", 0.9987, 0.332, 0.0119], ["Ga", 0.1658, 0.6659, 0.0555], ["Ga", 0.3322, 0.0006, 0.0561], ["Ga", 0.1671, 0.167, 0.0557], ["Ga", 0.3328, 0.5004, 0.0565], ["Ga", 0.5001, 0.8321, 0.0564], ["Ga", 0.4991, 0.3328, 0.0553], ["Ga", 0.6678, 0.6681, 0.0565], ["Ga", 0.8323, 0.0002, 0.0565], ["Ga", 0.6673, 0.167, 0.056], ["Ga", 0.8336, 0.4996, 0.0556], ["Ga", 0.0001, 0.8331, 0.0561], ["Ga", 0.9998, 0.3331, 0.0549], ["N", 0.0, 0.5, 0.07], ["N", 0.1667, 0.8333, 0.07], ["N", 0.0, 0.0, 0.07], ["N", 0.1667, 0.3333, 0.07], ["N", 0.3333, 0.6667, 0.07], ["N", 0.3333, 0.1667, 0.07], ["N", 0.5, 0.5, 0.07], ["N", 0.6667, 0.8333, 0.07], ["N", 0.5, 0.0, 0.07], ["N", 0.6667, 0.3333, 0.07], ["N", 0.8333, 0.6667, 0.07], ["N", 0.8333, 0.1667, 0.07], ["Ga", 0.0, 0.5, 0.1123], ["Ga", 0.1667, 0.8333, 0.1123], ["Ga", 0.0, 0.0, 0.1123], ["Ga", 0.1667, 0.3333, 0.1123], ["Ga", 0.3333, 0.6667, 0.1123], ["Ga", 0.3333, 0.1667, 0.1123], ["Ga", 0.5, 0.5, 0.1123], ["Ga", 0.6667, 0.8333, 0.1123], ["Ga", 0.5, 0.0, 0.1123], ["Ga", 0.6667, 0.3333, 0.1123], ["Ga", 0.8333, 0.6667, 0.1123], ["Ga", 0.8333, 0.1667, 0.1123], ["N", 0.1667, 0.6667, 0.1261], ["N", 0.3333, 1.0, 0.1261], ["N", 0.1667, 0.1667, 0.1261], ["N", 0.3333, 0.5, 0.1261], ["N", 0.5, 0.8333, 0.1261], ["N", 0.5, 0.3333, 0.1261], ["N", 0.6667, 0.6667, 0.1261], ["N", 0.8333, 1.0, 0.1261], ["N", 0.6667, 0.1667, 0.1261], ["N", 0.8333, 0.5, 0.1261], ["N", 0.0, 0.8333, 0.1261], ["N", 1.0, 0.3333, 0.1261], ["Ga", 0.1667, 0.6667, 0.1684], ["Ga", 0.3333, 1.0, 0.1684], ["Ga", 0.1667, 0.1667, 0.1684], ["Ga", 0.3333, 0.5, 0.1684], ["Ga", 0.5, 0.8333, 0.1684], ["Ga", 0.5, 0.3333, 0.1684], ["Ga", 0.6667, 0.6667, 0.1684], ["Ga", 0.8333, 1.0, 0.1684], ["Ga", 0.6667, 0.1667, 0.1684], ["Ga", 0.8333, 0.5, 0.1684], ["Ga", 0.0, 0.8333, 0.1684], ["Ga", 1.0, 0.3333, 0.1684], ["N", 0.0, 0.5, 0.1822], ["N", 0.1667, 0.8333, 0.1822], ["N", 0.0, 0.0, 0.1822], ["N", 0.1667, 0.3333, 0.1822], ["N", 0.3333, 0.6667, 0.1822], ["N", 0.3333, 0.1667, 0.1822], ["N", 0.5, 0.5, 0.1822], ["N", 0.6667, 0.8333, 0.1822], ["N", 0.5, 0.0, 0.1822], ["N", 0.6667, 0.3333, 0.1822], ["N", 0.8333, 0.6667, 0.1822], ["N", 0.8333, 0.1667, 0.1822], ["Ga", 0.0, 0.5, 0.2245], ["Ga", 0.1667, 0.8333, 0.2245], ["Ga", 0.0, 0.0, 0.2245], ["Ga", 0.1667, 0.3333, 0.2245], ["Ga", 0.3333, 0.6667, 0.2245], ["Ga", 0.3333, 0.1667, 0.2245], ["Ga", 0.5, 0.5, 0.2245], ["Ga", 0.6667, 0.8333, 0.2245], ["Ga", 0.5, 0.0, 0.2245], ["Ga", 0.6667, 0.3333, 0.2245], ["Ga", 0.8333, 0.6667, 0.2245], ["Ga", 0.8333, 0.1667, 0.2245], ["N", 0.1667, 0.6667, 0.2384], ["N", 0.3333, 1.0, 0.2384], ["N", 0.1667, 0.1667, 0.2384], ["N", 0.3333, 0.5, 0.2384], ["N", 0.5, 0.8333, 0.2384], ["N", 0.5, 0.3333, 0.2384], ["N", 0.6667, 0.6667, 0.2384], ["N", 0.8333, 1.0, 0.2384], ["N", 0.6667, 0.1667, 0.2384], ["N", 0.8333, 0.5, 0.2384], ["N", 0.0, 0.8333, 0.2384], ["N", 1.0, 0.3333, 0.2384], ["H", 0.3333, 1.0, 0.2604], ["H", 0.1667, 0.1667, 0.2604], ["H", 0.3333, 0.5, 0.2604], ["H", 0.5, 0.8333, 0.2604], ["H", 0.6667, 0.6667, 0.2604], ["H", 0.6667, 0.1667, 0.2604], ["H", 0.8333, 0.5, 0.2604], ["H", 0.0, 0.8333, 0.2604], ["H", 1.0, 0.3333, 0.2604], ["O", 0.8699, 0.5075, 0.8801], ["Ti", 0.3545, 0.3294, 0.6661], ["O", 0.2611, 0.5765, 0.7309], ["Ti", 0.1611, 0.0048, 0.8607], ["O", 0.4829, 0.4259, 0.6972], ["O", 0.1267, 0.4134, 0.7891], ["O", 0.102, 0.9989, 0.8224], ["O", 0.755, 0.5707, 0.7105], ["O", 0.2023, 0.3402, 0.6477], ["O", 0.734, 0.0465, 0.9059], ["O", 0.3463, 0.7022, 0.6445], ["O", 0.9917, 0.496, 0.9569], ["O", 0.9346, 0.0915, 0.7184], ["O", 0.0966, 0.8984, 0.8914], ["Y", 0.1664, 0.4876, 0.9345], ["O", 0.6761, 0.8412, 0.9593], ["O", 0.5601, 0.5906, 0.7523], ["Y", 0.0143, 0.188, 0.6772], ["O", 0.356, 0.8316, 0.693], ["Ti", 0.1002, 0.4231, 0.7387], ["O", 0.2321, 0.696, 0.9006], ["O", 0.2267, 0.1897, 0.8674], ["O", 0.6532, 0.2185, 0.8466], ["O", 0.2671, 0.726, 0.8388], ["O", 0.017, 0.369, 0.8989], ["Y", 0.728, 0.067, 0.8573], ["Ti", 0.5829, 0.4662, 0.7331], ["O", 0.0356, 0.775, 0.7843], ["O", 0.9162, 0.8504, 0.7486], ["Y", 0.9803, 0.6987, 0.7355], ["O", 0.5595, 0.0534, 0.7474], ["O", 0.0901, 0.9029, 0.6979], ["Ti", 0.3684, 0.0253, 0.7557], ["O", 0.5189, 0.5555, 0.9632], ["O", 0.551, 0.3904, 0.855], ["O", 0.6831, 0.3114, 0.6452], ["Y", 0.8453, 0.485, 0.6742], ["O", 0.8034, 0.8353, 0.916], ["O", 0.6488, 0.2886, 0.9046], ["Ti", 0.3198, 0.8326, 0.9412], ["O", 0.4644, 0.9643, 0.9633], ["O", 0.1789, 0.3094, 0.7468], ["O", 0.3551, 0.1825, 0.6475], ["O", 0.2848, 0.4033, 0.9035], ["O", 0.9862, 0.5202, 0.819], ["O", 0.8384, 0.6666, 0.6479], ["Y", 0.0746, 0.5336, 0.8638], ["Ti", 0.2599, 0.2067, 0.7341], ["Ti", 0.8293, 0.9129, 0.7243], ["O", 0.4141, 0.3271, 0.7538], ["O", 0.0041, 0.0069, 0.6467], ["Ti", 0.6941, 0.2347, 0.7368], ["O", 0.8257, 0.8356, 0.6885], ["O", 0.6346, 0.9264, 0.8172], ["O", 0.3249, 0.9984, 0.8549], ["O", 0.3178, 0.6814, 0.9588], ["O", 0.3145, 0.1598, 0.9565], ["O", 0.8232, 0.6581, 0.9597], ["Ti", 0.6806, 0.148, 0.6648], ["O", 0.2715, 0.8389, 0.7516], ["Y", 0.3051, 0.9909, 0.6795], ["O", 0.0305, 0.6321, 0.6968], ["Y", 0.8124, 0.4853, 0.9311], ["Y", 0.0827, 0.2081, 0.8201], ["O", 0.1948, 0.054, 0.7605], ["Y", 0.6378, 0.6397, 0.6749], ["O", 0.3758, 0.1171, 0.7199], ["O", 0.6446, 0.0008, 0.6878], ["O", 0.0227, 0.1211, 0.916], ["O", 0.4911, 0.482, 0.6434], ["O", 0.802, 0.1291, 0.9594], ["O", 0.6308, 0.5344, 0.9165], ["Y", 0.3672, 0.4772, 0.7806], ["Ti", 0.0376, 0.9408, 0.7826], ["O", 0.3273, 0.3194, 0.8142], ["Y", 0.1728, 0.6929, 0.7926], ["Ti", 0.345, 0.8546, 0.8758], ["Y", 0.4514, 0.7936, 0.7357], ["O", 0.47, 0.6138, 0.828], ["O", 0.5037, 0.8676, 0.8641], ["Ti", 0.6924, 0.3686, 0.87], ["O", 0.7317, 0.2713, 0.6976], ["O", 0.0174, 0.5027, 0.6464], ["Ti", 0.8293, 0.9987, 0.9338], ["O", 0.6628, 0.3198, 0.9598], ["O", 0.8725, 0.221, 0.8135], ["Y", 0.7531, 0.044, 0.78], ["O", 0.1597, 0.394, 0.8514], ["O", 0.9525, 0.128, 0.86], ["O", 0.9635, 0.9835, 0.9629], ["O", 0.6661, 0.366, 0.7511], ["Y", 0.6239, 0.1241, 0.9346], ["O", 0.019, 0.5294, 0.7587], ["O", 0.1435, 0.8543, 0.6457], ["Y", 0.1903, 0.5987, 0.6802], ["Ti", 0.9498, 0.3843, 0.7931], ["Y", 0.3783, 0.437, 0.8584], ["Ti", 0.5066, 0.835, 0.6682], ["Y", 0.439, 0.1951, 0.8276], ["O", 0.1757, 0.8434, 0.9579], ["Ti", 0.4615, 0.7682, 0.8241], ["O", 0.8475, 0.2596, 0.7574], ["O", 0.0478, 0.3808, 0.7012], ["O", 0.6314, 0.807, 0.6443], ["Y", 0.4093, 0.3729, 0.9372], ["O", 0.506, 0.0126, 0.6459], ["O", 0.5048, 0.7118, 0.6947], ["Ti", 0.6927, 0.6876, 0.9405], ["O", 0.2173, 0.3624, 0.9611], ["O", 0.8364, 0.1671, 0.6462], ["O", 0.6783, 0.8881, 0.7451], ["O", 0.4177, 0.0689, 0.7923], ["Ti", 0.9858, 0.8513, 0.6664], ["O", 0.9442, 0.0411, 0.7871], ["O", 0.2187, 0.2141, 0.6943], ["Ti", 0.0801, 0.2517, 0.887], ["O", 0.3914, 0.7202, 0.7859], ["O", 0.4106, 0.959, 0.91], ["Y", 0.1178, 0.9956, 0.9345]]}, "structure_after_r2scan": {"lattice_angstrom": [[9.567, 5.524, 0.0], [-9.567, 5.524, 0.0], [0.0, 0.0, 46.271]], "sites_fractional": [["Ga", 0.0046, 0.5014, 0.6079], ["Ga", 0.1634, 0.8321, 0.6068], ["Ga", 0.0018, 0.0021, 0.6059], ["Ga", 0.1726, 0.3362, 0.6073], ["Ga", 0.335, 0.6709, 0.6064], ["Ga", 0.3364, 0.1673, 0.6063], ["Ga", 0.4998, 0.4987, 0.6048], ["Ga", 0.6641, 0.8321, 0.6058], ["Ga", 0.5, 0.0006, 0.6053], ["Ga", 0.6672, 0.3299, 0.6066], ["Ga", 0.8338, 0.6658, 0.6065], ["Ga", 0.8359, 0.1672, 0.6058], ["N", 0.1669, 0.6684, 0.5926], ["N", 0.3321, 0.9993, 0.5929], ["N", 0.1699, 0.1686, 0.5928], ["N", 0.3343, 0.503, 0.5925], ["N", 0.5003, 0.8356, 0.5915], ["N", 0.5025, 0.3321, 0.5921], ["N", 0.6677, 0.6661, 0.5925], ["N", 0.8335, 0.9994, 0.5928], ["N", 0.6689, 0.1653, 0.592], ["N", 0.835, 0.4991, 0.5934], ["N", 0.9979, 0.8335, 0.5923], ["N", 0.0042, 0.3337, 0.5935], ["Ga", 0.1666, 0.6669, 0.5506], ["Ga", 0.3329, 0.9997, 0.5505], ["Ga", 0.1673, 0.1673, 0.5505], ["Ga", 0.333, 0.5005, 0.5504], ["Ga", 0.4998, 0.8335, 0.55], ["Ga", 0.5006, 0.3329, 0.5502], ["Ga", 0.6673, 0.6668, 0.5503], ["Ga", 0.8332, 0.9998, 0.5504], ["Ga", 0.667, 0.1665, 0.5501], ["Ga", 0.8338, 0.5, 0.5509], ["Ga", 0.9996, 0.8331, 0.5504], ["Ga", 0.001, 0.3339, 0.5508], ["N", 0.0, 0.5, 0.5364], ["N", 0.1667, 0.8333, 0.5364], ["N", 0.0, 0.0, 0.5364], ["N", 0.1667, 0.3333, 0.5364], ["N", 0.3333, 0.6667, 0.5364], ["N", 0.3333, 0.1667, 0.5364], ["N", 0.5, 0.5, 0.5364], ["N", 0.6667, 0.8333, 0.5364], ["N", 0.5, 0.0, 0.5364], ["N", 0.6667, 0.3333, 0.5364], ["N", 0.8333, 0.6667, 0.5364], ["N", 0.8333, 0.1667, 0.5364], ["Ga", 0.0, 0.5, 0.4941], ["Ga", 0.1667, 0.8333, 0.4941], ["Ga", 0.0, 0.0, 0.4941], ["Ga", 0.1667, 0.3333, 0.4941], ["Ga", 0.3333, 0.6667, 0.4941], ["Ga", 0.3333, 0.1667, 0.4941], ["Ga", 0.5, 0.5, 0.4941], ["Ga", 0.6667, 0.8333, 0.4941], ["Ga", 0.5, 0.0, 0.4941], ["Ga", 0.6667, 0.3333, 0.4941], ["Ga", 0.8333, 0.6667, 0.4941], ["Ga", 0.8333, 0.1667, 0.4941], ["N", 0.1667, 0.6667, 0.4803], ["N", 0.3333, 1.0, 0.4803], ["N", 0.1667, 0.1667, 0.4803], ["N", 0.3333, 0.5, 0.4803], ["N", 0.5, 0.8333, 0.4803], ["N", 0.5, 0.3333, 0.4803], ["N", 0.6667, 0.6667, 0.4803], ["N", 0.8333, 1.0, 0.4803], ["N", 0.6667, 0.1667, 0.4803], ["N", 0.8333, 0.5, 0.4803], ["N", 0.0, 0.8333, 0.4803], ["N", 1.0, 0.3333, 0.4803], ["Ga", 0.1667, 0.6667, 0.438], ["Ga", 0.3333, 1.0, 0.438], ["Ga", 0.1667, 0.1667, 0.438], ["Ga", 0.3333, 0.5, 0.438], ["Ga", 0.5, 0.8333, 0.438], ["Ga", 0.5, 0.3333, 0.438], ["Ga", 0.6667, 0.6667, 0.438], ["Ga", 0.8333, 1.0, 0.438], ["Ga", 0.6667, 0.1667, 0.438], ["Ga", 0.8333, 0.5, 0.438], ["Ga", 0.0, 0.8333, 0.438], ["Ga", 1.0, 0.3333, 0.438], ["N", 0.0, 0.5, 0.4242], ["N", 0.1667, 0.8333, 0.4242], ["N", 0.0, 0.0, 0.4242], ["N", 0.1667, 0.3333, 0.4242], ["N", 0.3333, 0.6667, 0.4242], ["N", 0.3333, 0.1667, 0.4242], ["N", 0.5, 0.5, 0.4242], ["N", 0.6667, 0.8333, 0.4242], ["N", 0.5, 0.0, 0.4242], ["N", 0.6667, 0.3333, 0.4242], ["N", 0.8333, 0.6667, 0.4242], ["N", 0.8333, 0.1667, 0.4242], ["Ga", 0.0, 0.5, 0.3819], ["Ga", 0.1667, 0.8333, 0.3819], ["Ga", 0.0, 0.0, 0.3819], ["Ga", 0.1667, 0.3333, 0.3819], ["Ga", 0.3333, 0.6667, 0.3819], ["Ga", 0.3333, 0.1667, 0.3819], ["Ga", 0.5, 0.5, 0.3819], ["Ga", 0.6667, 0.8333, 0.3819], ["Ga", 0.5, 0.0, 0.3819], ["Ga", 0.6667, 0.3333, 0.3819], ["Ga", 0.8333, 0.6667, 0.3819], ["Ga", 0.8333, 0.1667, 0.3819], ["N", 0.1667, 0.6667, 0.368], ["N", 0.3333, 1.0, 0.368], ["N", 0.1667, 0.1667, 0.368], ["N", 0.3333, 0.5, 0.368], ["N", 0.5, 0.8333, 0.368], ["N", 0.5, 0.3333, 0.368], ["N", 0.6667, 0.6667, 0.368], ["N", 0.8333, 1.0, 0.368], ["N", 0.6667, 0.1667, 0.368], ["N", 0.8333, 0.5, 0.368], ["N", 0.0, 0.8333, 0.368], ["N", 1.0, 0.3333, 0.368], ["H", 0.3333, 1.0, 0.346], ["H", 0.1667, 0.1667, 0.346], ["H", 0.3333, 0.5, 0.346], ["H", 0.5, 0.8333, 0.346], ["H", 0.6667, 0.6667, 0.346], ["H", 0.6667, 0.1667, 0.346], ["H", 0.8333, 0.5, 0.346], ["H", 0.0, 0.8333, 0.346], ["H", 1.0, 0.3333, 0.346], ["Ga", 0.9973, 0.4978, 0.9972], ["Ga", 0.166, 0.8329, 0.0], ["Ga", 0.9944, 0.9989, 0.0017], ["Ga", 0.1714, 0.3342, 0.9996], ["Ga", 0.3333, 0.6666, 1.0], ["Ga", 0.3299, 0.1648, 0.9978], ["Ga", 0.5029, 0.5101, 0.0022], ["Ga", 0.6682, 0.8362, 0.9996], ["Ga", 0.4971, 0.9969, 0.0033], ["Ga", 0.665, 0.3315, 0.9994], ["Ga", 0.8335, 0.6663, 0.0006], ["Ga", 0.8309, 0.1626, 0.9987], ["N", 0.1642, 0.6652, 0.0129], ["N", 0.3304, 0.0007, 0.014], ["N", 0.1659, 0.1653, 0.0137], ["N", 0.3331, 0.5035, 0.015], ["N", 0.4994, 0.8302, 0.0143], ["N", 0.4972, 0.3344, 0.0124], ["N", 0.6724, 0.6727, 0.015], ["N", 0.8303, 0.0003, 0.0151], ["N", 0.6654, 0.1654, 0.014], ["N", 0.8331, 0.4987, 0.0132], ["N", 0.0008, 0.8322, 0.0137], ["N", 0.9997, 0.3321, 0.012], ["Ga", 0.1659, 0.6659, 0.0555], ["Ga", 0.3323, 0.0006, 0.0562], ["Ga", 0.1671, 0.167, 0.0558], ["Ga", 0.3329, 0.5006, 0.0565], ["Ga", 0.5002, 0.832, 0.0563], ["Ga", 0.4994, 0.3329, 0.0553], ["Ga", 0.668, 0.6682, 0.0565], ["Ga", 0.8325, 0.0002, 0.0564], ["Ga", 0.6675, 0.1671, 0.056], ["Ga", 0.8338, 0.4998, 0.0556], ["Ga", 0.0001, 0.833, 0.0561], ["Ga", 0.9999, 0.3332, 0.0549], ["N", 0.0, 0.5, 0.07], ["N", 0.1667, 0.8333, 0.07], ["N", 0.0, 0.0, 0.07], ["N", 0.1667, 0.3333, 0.07], ["N", 0.3333, 0.6667, 0.07], ["N", 0.3333, 0.1667, 0.07], ["N", 0.5, 0.5, 0.07], ["N", 0.6667, 0.8333, 0.07], ["N", 0.5, 0.0, 0.07], ["N", 0.6667, 0.3333, 0.07], ["N", 0.8333, 0.6667, 0.07], ["N", 0.8333, 0.1667, 0.07], ["Ga", 0.0, 0.5, 0.1123], ["Ga", 0.1667, 0.8333, 0.1123], ["Ga", 0.0, 0.0, 0.1123], ["Ga", 0.1667, 0.3333, 0.1123], ["Ga", 0.3333, 0.6667, 0.1123], ["Ga", 0.3333, 0.1667, 0.1123], ["Ga", 0.5, 0.5, 0.1123], ["Ga", 0.6667, 0.8333, 0.1123], ["Ga", 0.5, 0.0, 0.1123], ["Ga", 0.6667, 0.3333, 0.1123], ["Ga", 0.8333, 0.6667, 0.1123], ["Ga", 0.8333, 0.1667, 0.1123], ["N", 0.1667, 0.6667, 0.1261], ["N", 0.3333, 1.0, 0.1261], ["N", 0.1667, 0.1667, 0.1261], ["N", 0.3333, 0.5, 0.1261], ["N", 0.5, 0.8333, 0.1261], ["N", 0.5, 0.3333, 0.1261], ["N", 0.6667, 0.6667, 0.1261], ["N", 0.8333, 1.0, 0.1261], ["N", 0.6667, 0.1667, 0.1261], ["N", 0.8333, 0.5, 0.1261], ["N", 0.0, 0.8333, 0.1261], ["N", 1.0, 0.3333, 0.1261], ["Ga", 0.1667, 0.6667, 0.1684], ["Ga", 0.3333, 1.0, 0.1684], ["Ga", 0.1667, 0.1667, 0.1684], ["Ga", 0.3333, 0.5, 0.1684], ["Ga", 0.5, 0.8333, 0.1684], ["Ga", 0.5, 0.3333, 0.1684], ["Ga", 0.6667, 0.6667, 0.1684], ["Ga", 0.8333, 1.0, 0.1684], ["Ga", 0.6667, 0.1667, 0.1684], ["Ga", 0.8333, 0.5, 0.1684], ["Ga", 0.0, 0.8333, 0.1684], ["Ga", 1.0, 0.3333, 0.1684], ["N", 0.0, 0.5, 0.1822], ["N", 0.1667, 0.8333, 0.1822], ["N", 0.0, 0.0, 0.1822], ["N", 0.1667, 0.3333, 0.1822], ["N", 0.3333, 0.6667, 0.1822], ["N", 0.3333, 0.1667, 0.1822], ["N", 0.5, 0.5, 0.1822], ["N", 0.6667, 0.8333, 0.1822], ["N", 0.5, 0.0, 0.1822], ["N", 0.6667, 0.3333, 0.1822], ["N", 0.8333, 0.6667, 0.1822], ["N", 0.8333, 0.1667, 0.1822], ["Ga", 0.0, 0.5, 0.2245], ["Ga", 0.1667, 0.8333, 0.2245], ["Ga", 0.0, 0.0, 0.2245], ["Ga", 0.1667, 0.3333, 0.2245], ["Ga", 0.3333, 0.6667, 0.2245], ["Ga", 0.3333, 0.1667, 0.2245], ["Ga", 0.5, 0.5, 0.2245], ["Ga", 0.6667, 0.8333, 0.2245], ["Ga", 0.5, 0.0, 0.2245], ["Ga", 0.6667, 0.3333, 0.2245], ["Ga", 0.8333, 0.6667, 0.2245], ["Ga", 0.8333, 0.1667, 0.2245], ["N", 0.1667, 0.6667, 0.2384], ["N", 0.3333, 1.0, 0.2384], ["N", 0.1667, 0.1667, 0.2384], ["N", 0.3333, 0.5, 0.2384], ["N", 0.5, 0.8333, 0.2384], ["N", 0.5, 0.3333, 0.2384], ["N", 0.6667, 0.6667, 0.2384], ["N", 0.8333, 1.0, 0.2384], ["N", 0.6667, 0.1667, 0.2384], ["N", 0.8333, 0.5, 0.2384], ["N", 0.0, 0.8333, 0.2384], ["N", 1.0, 0.3333, 0.2384], ["H", 0.3333, 1.0, 0.2604], ["H", 0.1667, 0.1667, 0.2604], ["H", 0.3333, 0.5, 0.2604], ["H", 0.5, 0.8333, 0.2604], ["H", 0.6667, 0.6667, 0.2604], ["H", 0.6667, 0.1667, 0.2604], ["H", 0.8333, 0.5, 0.2604], ["H", 0.0, 0.8333, 0.2604], ["H", 1.0, 0.3333, 0.2604], ["O", 0.8753, 0.4963, 0.8803], ["Ti", 0.3467, 0.3237, 0.6657], ["O", 0.2643, 0.5846, 0.7299], ["Ti", 0.1578, 0.9906, 0.8609], ["O", 0.4633, 0.4141, 0.6993], ["O", 0.1405, 0.3957, 0.7898], ["O", 0.1139, 0.9937, 0.8213], ["O", 0.7391, 0.5666, 0.707], ["O", 0.1967, 0.3333, 0.6477], ["O", 0.7397, 0.0453, 0.9059], ["O", 0.3411, 0.697, 0.6454], ["O", 0.9939, 0.4952, 0.9569], ["O", 0.9412, 0.0898, 0.7205], ["O", 0.0873, 0.889, 0.892], ["Y", 0.1673, 0.4851, 0.934], ["O", 0.679, 0.8396, 0.9597], ["O", 0.5607, 0.5864, 0.7514], ["Y", 0.0111, 0.1791, 0.6781], ["O", 0.3528, 0.8299, 0.6933], ["Ti", 0.1185, 0.4211, 0.7386], ["O", 0.2347, 0.6824, 0.8986], ["O", 0.2395, 0.1765, 0.8687], ["O", 0.6553, 0.2023, 0.849], ["O", 0.2815, 0.7205, 0.838], ["O", 0.02, 0.3602, 0.8987], ["Y", 0.7369, 0.056, 0.8566], ["Ti", 0.5801, 0.4611, 0.7323], ["O", 0.0424, 0.7676, 0.7836], ["O", 0.9219, 0.8369, 0.748], ["Y", 0.9279, 0.6388, 0.7412], ["O", 0.5913, 0.0872, 0.7498], ["O", 0.0963, 0.917, 0.6959], ["Ti", 0.3943, 0.0426, 0.7567], ["O", 0.52, 0.5537, 0.9636], ["O", 0.5582, 0.3826, 0.8554], ["O", 0.6783, 0.3077, 0.6458], ["Y", 0.8403, 0.4881, 0.6728], ["O", 0.8033, 0.8328, 0.9161], ["O", 0.6481, 0.2883, 0.9056], ["Ti", 0.3267, 0.8349, 0.9421], ["O", 0.4693, 0.9669, 0.9637], ["O", 0.2217, 0.3296, 0.7456], ["O", 0.3516, 0.1793, 0.6469], ["O", 0.287, 0.3966, 0.9037], ["O", 0.006, 0.5192, 0.819], ["O", 0.8344, 0.667, 0.6475], ["Y", 0.0817, 0.525, 0.8635], ["Ti", 0.2847, 0.211, 0.732], ["Ti", 0.838, 0.909, 0.7248], ["O", 0.4418, 0.3152, 0.756], ["O", 0.0062, 0.0091, 0.6461], ["Ti", 0.7277, 0.258, 0.7372], ["O", 0.8265, 0.8395, 0.6882], ["O", 0.644, 0.9207, 0.8162], ["O", 0.3194, 0.9779, 0.8564], ["O", 0.3191, 0.6797, 0.959], ["O", 0.3171, 0.1593, 0.9572], ["O", 0.8214, 0.6543, 0.9599], ["Ti", 0.6813, 0.148, 0.6654], ["O", 0.3113, 0.8582, 0.7549], ["Y", 0.3067, 0.9916, 0.6786], ["O", 0.0133, 0.6191, 0.7015], ["Y", 0.8126, 0.4833, 0.9309], ["Y", 0.091, 0.1971, 0.82], ["O", 0.209, 0.0588, 0.7589], ["Y", 0.6353, 0.6426, 0.6745], ["O", 0.3921, 0.1214, 0.7183], ["O", 0.6375, 0.0018, 0.689], ["O", 0.0256, 0.1181, 0.9168], ["O", 0.4894, 0.4781, 0.6443], ["O", 0.8041, 0.1268, 0.9596], ["O", 0.6286, 0.5317, 0.9167], ["Y", 0.3819, 0.4698, 0.7825], ["Ti", 0.0497, 0.9367, 0.78], ["O", 0.335, 0.3114, 0.8162], ["Y", 0.1895, 0.6981, 0.7917], ["Ti", 0.3527, 0.8406, 0.8751], ["Y", 0.4585, 0.7894, 0.7357], ["O", 0.4819, 0.6063, 0.8289], ["O", 0.5152, 0.8574, 0.8643], ["Ti", 0.6978, 0.358, 0.8701], ["O", 0.75, 0.2778, 0.6976], ["O", 0.0154, 0.507, 0.6472], ["Ti", 0.8339, 0.9972, 0.9338], ["O", 0.667, 0.3175, 0.9601], ["O", 0.8816, 0.2156, 0.8139], ["Y", 0.7652, 0.0453, 0.7791], ["O", 0.1661, 0.382, 0.8522], ["O", 0.9623, 0.1158, 0.86], ["O", 0.9681, 0.9795, 0.963], ["O", 0.7231, 0.4117, 0.7496], ["Y", 0.6284, 0.1215, 0.9338], ["O", 0.0379, 0.5254, 0.7611], ["O", 0.1421, 0.8461, 0.646], ["Y", 0.1828, 0.6022, 0.6818], ["Ti", 0.9711, 0.3818, 0.7937], ["Y", 0.3874, 0.4314, 0.8593], ["Ti", 0.5014, 0.8347, 0.6683], ["Y", 0.4342, 0.1818, 0.831], ["O", 0.1806, 0.8454, 0.9583], ["Ti", 0.4729, 0.7603, 0.8237], ["O", 0.8731, 0.2645, 0.7571], ["O", 0.0616, 0.3781, 0.7017], ["O", 0.6292, 0.8096, 0.6446], ["Y", 0.4115, 0.3707, 0.9376], ["O", 0.5055, 0.0103, 0.646], ["O", 0.5066, 0.7143, 0.6948], ["Ti", 0.6922, 0.6854, 0.9403], ["O", 0.2192, 0.3631, 0.9614], ["O", 0.8355, 0.1637, 0.6468], ["O", 0.6854, 0.8851, 0.7453], ["O", 0.4315, 0.0776, 0.7938], ["Ti", 0.9877, 0.8544, 0.6661], ["O", 0.9538, 0.0337, 0.7862], ["O", 0.2153, 0.2028, 0.6938], ["Ti", 0.0865, 0.2466, 0.8868], ["O", 0.4, 0.7047, 0.786], ["O", 0.4146, 0.9484, 0.91], ["Y", 0.1227, 0.9959, 0.9342]]}, "definitions": "The barrier for holes is the channel's valence edge less the insulator's, and that for electrons is the insulator's conduction edge less the channel's. By our own rule, the glass's valence edge passes over one filled level for every 20 anions, which in oxides usually puts it 0.2 to 0.7 eV under the highest, and with nitrogen can put it further. Its conduction edge passes over up to as many empty levels that are spread over fewer than ten atoms.", "run_times": ["r²SCAN and HSE06 on the channel's crystal (4 atoms): 11 s on 16 vCPUs (Intel Xeon).", "melt, quench and vibrations of the glass with PET-MAD, 6 runs (99 atoms): 2,020 to 2,360 s each on 4 vCPUs (AMD EPYC).", "r²SCAN relaxation of the glass in the DFT code, 6 runs (99 atoms): 101 to 805 s each on 16 vCPUs (AMD EPYC, Intel Xeon).", "levels of the glass in the DFT code, once with HSE06 and twice with dielectric-dependent PBE0, 6 runs (99 atoms): 215 to 1,195 s each on 16 vCPUs (AMD EPYC, Intel Xeon).", "melt and quench of the insulator on the channel with PET-MAD, 10 runs (287 atoms): 691 to 1,631 s each on 16 vCPUs (AMD EPYC, Intel Xeon).", "r²SCAN relaxation of the stack in the DFT code, 10 runs (377 atoms): 365 to 616 s each on 16 vCPUs (AMD EPYC, Intel Xeon)."]}